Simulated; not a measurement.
{"formula": "La2RhZn3Ga4", "space_group": "P-4m2", "property": "orbital make-up of the electronic states", "method": {"name": "r²SCAN, with Löwdin's projections of the states", "program": "our DFT code", "known_error": "In our tests on 61 crystals, our DFT code and VASP agreed within 0.05 eV on a centre and 1 point on a share nine times in ten, but another choice of orbitals often changes a share by 10 to 60% of itself, and typically moves a centre by 0.1 eV, or by 0.3 for an early metal's d and 0.7 for a metal's p."}, "notes": ["Our DFT code projects the states on free atoms' orbitals, made orthogonal by Löwdin's method, and our own script averages over energy, so counts and shares are approximate.", "A shell's centre is the mean energy of the middle 80% of its filled states, over all its element's atoms, and its marks are the means around their 10% and 90% points. Its count includes its share of the bonds, so a formally empty shell has one too.", "In our tests against measurement (in arXiv:1505.05245 and arXiv:2007.11150), r²SCAN put the d states of Zn and Cd 1.6 to 3.2 eV too high.", "Energies are from the Fermi level, and states are counted down to −12 eV, or −17 for La 5d, Zn 3d, Ga 4s and Ga 4p. A shell may have gaps between its marks, so its centre is a mean and needn't be a level. Weight in a distant band can pull a mark far out, and the centre too.", "Densities of states are of both spins, and are converged to about 5%, except beside narrow peaks and in dips. Those at the Fermi level are averaged over about 0.1 eV, so beside a steep edge they take in its tail.", "The rest of the states lies in shells that aren't named, such as most elements' outer s, or in no orbital, as between the atoms. Most metals' empty p shells aren't projected on, so their neighbours' counts and shares take in part of that weight.", "The d shell of La is wide enough to take in part of the neighbours' states, so its weight in the filled states and at the Fermi level can be too high.", "The f shell of La is empty in the free atom, so its count is mixed in from other states, and its weight in the filled states and at the Fermi level depends much on the projection."], "structure": {"cell": {"a": 4.308, "c": 10.416}, "sites": [["La", "2g", 0, 0.5, 0.2458], ["Rh", "1a", 0, 0, 0], ["Zn", "1b", 0.5, 0.5, 0], ["Zn", "2g", 0, 0.5, 0.6347], ["Ga", "1c", 0.5, 0.5, 0.5], ["Ga", "1d", 0, 0, 0.5], ["Ga", "2g", 0, 0.5, 0.8755]], "relaxed_in": "r²SCAN", "starting_structure": "a calculated one from the Alexandria database"}, "values": {"filled_shells": {"La 5d": {"electrons_per_atom": 2.3, "centre_eV": -2.29, "lower_mark_eV": -6.9, "upper_mark_eV": -0.2}, "La 4f": {"electrons_per_atom": 0.2, "centre_eV": -1.6, "lower_mark_eV": -4.9, "upper_mark_eV": -0.2}, "Rh 4d": {"electrons_per_atom": 8.4, "centre_eV": -2.24, "lower_mark_eV": -3.7, "upper_mark_eV": -0.8}, "Zn 3d": {"electrons_per_atom": 9.9, "centre_eV": -7.55, "lower_mark_eV": -7.9, "upper_mark_eV": -7.2}, "Ga 4s": {"electrons_per_atom": 1.3, "centre_eV": -6.48, "lower_mark_eV": -8.9, "upper_mark_eV": -2.4}, "Ga 4p": {"electrons_per_atom": 2.5, "centre_eV": -2.66, "lower_mark_eV": -6.8, "upper_mark_eV": -0.5}}, "states_at_the_fermi_level_per_eV_per_atom": 0.54, "mean_states_per_eV_per_atom_in_ranges_from_the_fermi_level": {"−1.5 to 0 eV": 0.57, "−0.3 to 0 eV": 0.63, "0 to 0.3 eV": 0.45, "0 to 1.5 eV": 0.35}, "shares_at_the_fermi_level_percent": {"Ga 4p": 33, "La 5d": 32, "Rh 4d": 18, "Ga 4s": 4, "La 4f": 3, "Zn 3d": 1, "the rest": 9}, "states_at_the_fermi_level_per_eV_per_atom_of_its_element": {"La 5d": 0.87, "La 4f": 0.093, "Rh 4d": 0.96, "Zn 3d": 0.017, "Ga 4s": 0.047, "Ga 4p": 0.45}}, "ground_state": {"method": "r²SCAN", "program": "our DFT code", "energy_above_hull_meV_per_atom": 61, "magnetic_order": "none"}, "notes_on_the_results": {"notes": ["Within 1.5 eV of the Fermi level the density of states, per eV and atom and averaged over about 0.1 eV, is highest (0.69) at −1.30 eV. Within 1.5 eV of the Fermi level it is lowest (0.11) at +1.30 eV."]}, "run_times": {"this_property": ["Our DFT code, r²SCAN single point with density of states (10 atoms, 256 k-points, 1,575-point k-mesh for the density of states): 29 s on 16 vCPUs (AMD EPYC)."]}}